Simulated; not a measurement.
{"material": "amorphous Hf₅₈Si₂₄La₁₈ oxide", "family": "amorphous high-κ oxides", "design": {"base": "Hf", "second": "Si", "second_percent": 24, "third": "La", "third_percent": 18, "fourth": null, "fourth_percent": 0, "nitrogen": 0}, "nominal_atomic_percent": {"Hf": 19.93, "La": 6.19, "O": 65.64, "Si": 8.25}, "method": "One cell of this glass, which learned potentials quenched from the melt and DFT then relaxed. One cell's values scatter about the glass's. Springs kept the hot anions from pairing. So fast a quench leaves more disorder than a real glass has, and the composition may really crystallise or unmix. VASP then calculated the cells in r²SCAN+rVV10 at one k-point, without spin. A cell counts as relaxed if no force is over 0.15 eV/Å. A learned potential proposes how the ions follow a strain or a field, and directions in which it slides are pinned. That can leave one cell's modulus a fifth too high. The moduli are Voigt's averages, an upper bound. Neighbours are counted within 1.32 times the cation's usual distance to its three nearest anions, and their means are over the cations. The mean bond length averages each kind of bond's median. The formation energy is from the elements' crystals and molecules, whose runs had their own cutoff and k-meshes, with no correction. The electrons' responses are plain r²SCAN's. The spectrum is of independent electrons on a finer mesh, with the empty bands raised by HSE06's shift. Tauc's line is fitted where α is 30,000 to 200,000 per cm, and no gap is given where it ends well below the cells' lowest transitions. The index is at 633 nm, from ε∞ in a finite field, with that spectrum's dispersion.", "check_against_measurements": {"summary": "Against measurements on dense films and bulk glasses of oxides and oxynitrides, this method's mean error, and its root-mean-square error in a change, were: density 1% low and 5% (45 cases); Young's modulus 18% low and 21% (29 cases); index 1% high and 3% (34 cases); dielectric constant κ 3% low and 37% (76 cases); Tauc gap 13% low and 23% (31 cases, and 1 with no value). Over amorphous materials of all sorts, they were 1% high and 2% for 50 bond lengths, and 1% high and 13% for 53 coordination numbers. No formation energy or thermal conductivity was compared.", "properties": {"density": {"bar": "met", "least_change_taken_as_resolved": "12%"}, "Young's modulus": {"bar": "missed, with an error in a change of 21% (23% among films), against a bar of 11% and 64% for predicting no change", "least_change_taken_as_resolved": "26%"}, "refractive index": {"bar": "missed, with an error in a change of 4.1% among films, against a bar of 3.5% and 19% for predicting no change", "least_change_taken_as_resolved": "7%"}, "dielectric constant κ": {"bar": "missed, with an error in a change of 37% (45% among films), against a bar of 15% and 90% for predicting no change", "least_change_taken_as_resolved": "57%"}, "Tauc gap": {"bar": "missed, with an error in a change of 23%, against a bar of 9% and 39% for predicting no change", "least_change_taken_as_resolved": "26%"}, "mean bond length": {"bar": "missed, with an error in a change of 2.7% among films, against a bar of 2% and 22% for predicting no change", "least_change_taken_as_resolved": "4%"}, "mean coordination number": {"bar": "missed, with an error in a change of 13% (15% among films), against a bar of 10% and 69% for predicting no change", "least_change_taken_as_resolved": "17%"}}}, "atoms_in_the_cell": {"Hf": 20, "La": 6, "O": 67, "Si": 9}, "density_g_per_cm3": 6.905, "youngs_modulus_gpa": 104.897, "mean_coordination": 5.914, "mean_bond_length_angstrom": 2.112, "formation_energy_ev_per_atom": -3.543, "static_dielectric_constant": 15.019, "refractive_index": 1.918, "tauc_gap_ev": 5.77, "bulk_modulus_gpa": 77.632, "shear_modulus_gpa": 41.142, "electronic_dielectric_constant": 3.592, "hse06_gap_between_levels_at_gamma_ev": 5.549, "failures": [], "structure_from_the_learned_potential": {"cubic_cell_side_angstrom": 11.151, "positions_angstrom": {"Hf": [[6.574, 0.185, 4.693], [9.592, 2.206, 5.746], [4.057, 10.736, 7.521], [0.419, 2.579, 0.366], [6.775, 8.588, 9.599], [3.59, 4.881, 6.406], [0.273, 7.535, 10.347], [9.656, 4.042, 9.353], [6.883, 4.867, 5.487], [4.87, 0.923, 10.827], [5.602, 5.607, 8.778], [0.418, 0.797, 3.029], [5.791, 8.131, 6.46], [3.025, 9.782, 4.49], [7.349, 5.583, 2.151], [1.748, 4.902, 9.339], [9.122, 7.432, 6.99], [3.87, 4.463, 0.929], [0.12, 1.242, 8.44], [3.847, 6.197, 3.465]], "La": [[1.04, 4.07, 3.607], [0.235, 7.895, 3.835], [3.578, 8.136, 0.423], [8.346, 1.927, 2.08], [6.812, 1.967, 7.706], [3.988, 1.689, 3.066]], "O": [[6.644, 1.98, 10.367], [9.559, 2.955, 10.998], [5.769, 8.871, 2.17], [9.706, 5.424, 7.624], [11.151, 7.188, 1.15], [9.617, 2.397, 7.995], [6.246, 10.076, 11.019], [2.966, 0.359, 5.94], [2.077, 6.829, 10.009], [5.337, 4.433, 10.507], [3.43, 4.116, 2.84], [7.147, 6.942, 8.387], [8.674, 8.899, 10.407], [1.234, 9.304, 10.719], [3.347, 2.993, 5.756], [6.887, 9.245, 4.818], [10.411, 8.179, 8.644], [7.581, 10.783, 2.365], [5.377, 5.785, 1.958], [3.591, 4.877, 8.518], [1.564, 2.064, 7.379], [4.689, 0.991, 8.821], [4.975, 4.982, 4.867], [5.615, 0.476, 6.44], [2.455, 5.69, 4.882], [1.311, 1.869, 4.663], [1.139, 0.898, 10.303], [1.315, 5.146, 7.305], [3.385, 10.627, 10.857], [5.798, 4.197, 7.261], [4.708, 10.752, 4.019], [8.185, 9.205, 7.968], [10.769, 0.442, 6.451], [5.538, 9.337, 8.178], [10.553, 10.445, 3.985], [10.526, 5.867, 3.221], [10.118, 10.846, 9.071], [7.681, 4.508, 3.702], [8.132, 0.847, 5.817], [0.073, 4.376, 1.373], [2.723, 8.049, 3.478], [7.523, 6.761, 5.907], [7.126, 3.752, 1.084], [10.822, 3.95, 5.676], [10.766, 6.673, 5.843], [1.167, 9.487, 5.494], [8.027, 3.402, 6.158], [6.355, 1.825, 3.635], [2.199, 10.561, 8.499], [2.241, 3.97, 11.026], [5.203, 0.278, 1.574], [9.987, 2.122, 3.775], [4.761, 6.587, 7.085], [4.229, 2.434, 0.75], [8.952, 5.761, 0.953], [5.291, 7.471, 4.33], [7.561, 4.277, 9.475], [10.531, 1.062, 1.356], [2.977, 6.283, 1.512], [2.126, 10.883, 3.044], [0.42, 3.177, 9.405], [9.812, 8.996, 5.921], [1.534, 2.269, 2.063], [5.309, 7.275, 10.205], [4.08, 9.128, 6.162], [10.925, 5.603, 9.906], [7.695, 7.383, 3.019]], "Si": [[9.398, 9.445, 9.059], [6.489, 8.27, 3.557], [1.946, 10.634, 10.102], [6.325, 10.276, 1.515], [2.258, 1.813, 5.976], [6.728, 3.566, 10.703], [10.423, 5.77, 1.594], [11.002, 5.252, 6.594], [10.839, 10.203, 5.589]]}}, "structure_relaxed_by_dft": {"cubic_cell_side_angstrom": 11.126, "positions_angstrom": {"Hf": [[6.623, 0.183, 4.672], [9.616, 2.174, 5.719], [4.076, 10.732, 7.479], [0.423, 2.567, 0.379], [6.736, 8.57, 9.578], [3.521, 4.903, 6.373], [0.299, 7.502, 10.317], [9.628, 4.035, 9.337], [6.866, 4.827, 5.44], [4.886, 0.92, 10.792], [5.56, 5.588, 8.728], [0.399, 0.78, 3.022], [5.787, 8.092, 6.466], [3.062, 9.767, 4.467], [7.308, 5.615, 2.1], [1.746, 4.864, 9.316], [9.079, 7.407, 6.977], [3.85, 4.437, 0.925], [0.108, 1.226, 8.457], [3.834, 6.184, 3.445]], "La": [[1.042, 4.04, 3.623], [0.281, 7.855, 3.823], [3.565, 8.081, 0.487], [8.312, 1.951, 2.031], [6.829, 1.968, 7.67], [4.012, 1.692, 3.073]], "O": [[6.655, 1.987, 10.333], [9.527, 2.954, 10.991], [5.733, 8.89, 2.175], [9.67, 5.408, 7.62], [0.011, 7.167, 1.145], [9.587, 2.386, 7.981], [6.253, 10.076, 10.999], [2.975, 0.387, 5.888], [2.105, 6.782, 9.983], [5.282, 4.404, 10.447], [3.462, 4.096, 2.846], [7.065, 6.973, 8.274], [8.631, 8.835, 10.404], [1.264, 9.266, 10.718], [3.194, 3.041, 5.635], [6.868, 9.208, 4.841], [10.379, 8.137, 8.639], [7.599, 10.734, 2.431], [5.322, 5.847, 1.888], [3.573, 4.818, 8.47], [1.588, 2.031, 7.415], [4.706, 0.993, 8.794], [4.931, 4.989, 4.864], [5.619, 0.506, 6.4], [2.391, 5.744, 4.84], [1.131, 1.82, 4.733], [1.169, 0.885, 10.297], [1.305, 5.145, 7.282], [3.41, 10.594, 10.895], [5.805, 4.188, 7.224], [4.746, 10.731, 3.998], [8.16, 9.198, 7.968], [10.771, 0.396, 6.503], [5.52, 9.341, 8.165], [10.546, 10.406, 4.011], [10.507, 5.85, 3.221], [10.105, 10.801, 9.124], [7.643, 4.533, 3.638], [8.163, 0.809, 5.826], [0.065, 4.35, 1.385], [2.761, 8.074, 3.372], [7.507, 6.71, 5.852], [7.057, 3.78, 1.069], [10.791, 3.941, 5.67], [10.717, 6.664, 5.828], [1.205, 9.44, 5.487], [8.038, 3.372, 6.088], [6.38, 1.857, 3.669], [2.251, 10.505, 8.505], [2.219, 3.947, 11.008], [5.322, 0.38, 1.577], [9.923, 2.128, 3.727], [4.69, 6.575, 7.067], [4.193, 2.418, 0.729], [8.937, 5.746, 0.934], [5.269, 7.452, 4.318], [7.535, 4.313, 9.447], [10.506, 1.04, 1.338], [2.885, 6.212, 1.528], [2.146, 10.902, 3.062], [0.405, 3.159, 9.4], [9.797, 8.971, 5.949], [1.525, 2.267, 2.097], [5.309, 7.239, 10.186], [4.086, 9.116, 6.144], [10.909, 5.584, 9.881], [7.666, 7.397, 2.973]], "Si": [[9.372, 9.402, 9.069], [6.464, 8.264, 3.556], [1.983, 10.596, 10.105], [6.352, 10.271, 1.524], [2.191, 1.803, 5.962], [6.693, 3.577, 10.655], [10.405, 5.753, 1.592], [10.96, 5.25, 6.58], [10.846, 10.15, 5.612]]}}, "run_times": ["melt and quench on the learned potential PET-MAD-S 1.6 (with VASP's single points, to correct its pressure), 6 runs (96 to 102 atoms): 6,900 to 11,826 s each on 4 vCPUs (AMD EPYC).", "r²SCAN+rVV10 relaxation in VASP, 6 runs (96 to 102 atoms): 470 to 3,016 s each on 16 vCPUs (AMD EPYC, Intel Xeon).", "r²SCAN response to a field in VASP, 4 runs (99 to 102 atoms): 1,252 to 2,500 s each on 16 vCPUs (AMD EPYC, Intel Xeon).", "r²SCAN+rVV10 force constants in VASP, 4 runs (99 to 102 atoms): 678 to 1,124 s each on 16 vCPUs (AMD EPYC, Intel Xeon).", "r²SCAN+rVV10 elastic constants in VASP, 6 runs (96 to 102 atoms): 1,005 to 2,796 s each on 16 vCPUs (AMD EPYC, Intel Xeon).", "HSE06 levels in VASP, 4 runs (99 to 102 atoms): 224 to 412 s each on 16 vCPUs (AMD EPYC, Intel Xeon).", "r²SCAN optical spectrum in VASP, 4 runs (99 to 102 atoms): 648 to 1,313 s each on 16 vCPUs (AMD EPYC, Intel Xeon)."]}